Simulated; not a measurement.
{"material": "amorphous SiO₂/largely crystalline HfO₂ with an oxide layer of 75% Ba and 25% Eu", "family": "dipole layers between amorphous silica and largely crystalline hafnia", "design": {"dopant": "Eu", "codopant": "Ba", "share": 75}, "added_cations_1e14_per_cm2": {"Ba": 5.44, "Eu": 1.81}, "method": "Learned potentials made this structure. NEP89 quenched the two films, and PET-MAD relaxed them, and then, with every mass set to 25 u, melted the middle of the stack at 5000 K, held it at 3200 K for 4.5 ps, cooled it to 1400 K in 9 ps and then to 100 K, and relaxed it. r²SCAN in VASP at 420 eV (PAW, Γ point, dipole correction) then relaxed it for up to 12 steps, towards 0.12 eV/Å. Atoms tagged 0 stayed where the potentials put them, and those tagged 2 moved as one body. A threshold shift is the vacuum step of a blank, which is the same stack with a layer of HfO₂, less this stack's. The learned potential is poor for open 4f shells, so it melted Y in place of Eu, and only the DFT relaxation tells the two apart. There Eu is trivalent, with its 4f electrons held in the core, so their levels are left out of the gap. Our DFT code has no PAW file of Eu, Gd or Yb with 4f in the core, so VASP calculated these cells. The undoped ones are our DFT code's.", "check_against_measurements": "This method missed its check: for six elements, differences between mean shifts were 0.32 V off, where 0.25 was allowed and predicting no change gives 0.44. That supports a large change's direction, and not its size. The other quantities are unchecked. No measured shift was compared for Ba. No measured shift was compared for Eu.", "limits": "There is no silicon channel, gate metal or fixed charge, and the layer was put at the interface by hand. The potentials have no explicit long-range electrostatics. PET-MAD's energies favour large dipoles more than r²SCAN's do, so it probably exaggerates differences between layers. The slab's free faces can set its gap. The melt's height is fixed by an assumed volume for each oxide, which the added thickness mostly repeats.", "note": "This is one small glass. Its step scatters from glass to glass by 0.6 to 1.2 V, depending on the layer, so only the mean of many is a prediction. A state's shares are of its weight inside VASP's PAW spheres, and another division would give other shares.", "zero_of_the_shifts": "The blank only adds HfO₂ to HfO₂, which should shift nothing, yet its vacuum step lies 0.26 ± 0.05 V from that of the stack with no layer, for an unknown cause. So the zero of these shifts is unsure by about that much, and those from the blank were mostly more negative than the measured ones.", "threshold_shift_of_all_cells_V": {"mean": -1.198, "standard_error": 0.086, "cells": 127, "mean_from_the_stack_with_no_layer": -0.934}, "r2SCAN": {"vacuum_step_hafnia_less_silica_eV": 0.043, "slab_gap_eV": 3.92, "highest_filled_state_shares": {"O": 0.89, "Si": 0.0, "Hf": 0.08, "Ba": 0.0, "Eu": 0.03}, "lowest_empty_state_shares": {"O": 0.51, "Si": 0.14, "Hf": 0.11, "Ba": 0.19, "Eu": 0.04}, "threshold_shift_V": -1.82, "largest_force_left_eV_per_angstrom": 0.413, "dopants": {"Ba": {"effective_coordination_number": 4.87, "oxygen_bond_angstrom": 2.695, "share_of_its_oxygens_on_Si": 0.73, "share_of_its_oxygens_on_Hf": 0.4}, "Eu": {"effective_coordination_number": 5.73, "oxygen_bond_angstrom": 2.323, "share_of_its_oxygens_on_Si": 0.45, "share_of_its_oxygens_on_Hf": 0.64}}, "Si_O_Si_bridges": 40, "oxygens_on_one_Si": 16, "O_O_bonds": 0}, "structure_from_the_learned_potentials": {"cell_angstrom": [10.5, 10.5, 30.0], "elements": "O O Si O Si Si Si O O O O Si O O O O O O O Si O Si O Si O Si Si O O Si O Si O O O O O Si O O Si O Si Si O O Si O O O O Si Si O O O Si O Si O O O O O O O O Si O Si Si O O O O O Hf O O Hf Hf Hf O O Hf O O O O O Hf O O Hf Hf Hf Hf O O O O O Hf O Hf O O O Hf O O O O O O O Hf Hf Hf Hf Hf O Hf Hf O O O O O O Hf O O Hf O O O Hf O O Hf O O O Ba Eu O Ba O O Ba O Eu O Ba O O O Ba Ba O", "tags": "10101110010010010110101010010010010000111011101000000100111001110110001011212111111121122221121212111121122121122222111111212111111121111221111111111111111111111", "positions_angstrom": [[3.609, 1.475, 10.122], [4.858, 1.587, 7.664], [4.762, 6.566, 9.546], [4.294, 5.002, 6.742], [0.052, 2.717, 14.898], [2.614, 2.035, 11.453], [2.7, 6.661, 13.392], [9.667, 4.363, 6.147], [8.791, 8.791, 8.29], [1.439, 1.001, 11.37], [9.619, 6.216, 7.81], [8.195, 3.984, 6.768], [4.268, 1.722, 15.493], [8.882, 0.385, 5.196], [7.023, 5.058, 6.411], [8.61, 5.568, 10.435], [2.601, 3.229, 5.931], [1.597, 2.561, 15.383], [8.788, 1.087, 12.336], [2.325, 1.642, 6.032], [6.542, 6.124, 15.97], [7.65, 1.052, 6.041], [2.483, 5.276, 14.187], [9.894, 7.629, 8.546], [9.594, 8.09, 14.626], [5.708, 5.776, 6.999], [1.197, 8.036, 6.271], [9.256, 3.188, 10.899], [0.794, 8.129, 7.868], [0.125, 5.529, 6.716], [5.209, 7.378, 10.801], [8.999, 10.402, 8.296], [2.305, 1.253, 7.635], [2.459, 6.414, 11.812], [0.942, 1.291, 5.289], [7.701, 0.554, 7.593], [5.988, 5.991, 8.587], [3.509, 1.893, 8.541], [1.57, 7.88, 13.665], [10.257, 9.293, 12.21], [2.357, 5.15, 10.782], [0.524, 9.231, 5.418], [10.431, 8.024, 13.289], [5.424, 1.677, 16.669], [4.943, 2.634, 17.884], [8.339, 3.732, 8.364], [9.191, 2.682, 12.448], [3.242, 3.494, 8.551], [4.696, 9.592, 7.107], [5.389, 7.23, 6.338], [7.774, 2.646, 5.988], [4.857, 0.524, 6.406], [4.173, 8.086, 7.015], [6.673, 3.683, 10.516], [3.883, 7.493, 8.509], [3.593, 0.827, 5.423], [8.123, 4.003, 9.996], [3.612, 5.456, 9.844], [10.053, 6.144, 10.894], [1.544, 5.079, 7.376], [6.196, 0.616, 5.508], [9.305, 0.124, 9.912], [0.793, 5.291, 10.315], [10.212, 7.584, 10.112], [0.556, 6.672, 5.65], [7.639, 9.345, 11.726], [0.083, 2.853, 13.26], [10.387, 0.167, 5.775], [2.803, 8.039, 6.154], [2.924, 4.26, 7.146], [8.966, 10.172, 11.515], [10.269, 0.291, 7.386], [5.053, 2.717, 21.618], [8.518, 1.072, 21.992], [6.15, 4.475, 22.981], [6.431, 1.012, 19.566], [1.875, 6.222, 23.958], [5.071, 6.22, 21.531], [2.701, 9.706, 22.11], [3.616, 4.004, 18.307], [1.394, 6.34, 20.313], [8.991, 7.981, 19.914], [3.436, 4.432, 16.345], [8.587, 7.793, 21.984], [9.56, 0.973, 23.735], [7.554, 6.31, 20.146], [3.544, 0.664, 20.068], [6.148, 0.975, 22.988], [8.346, 2.723, 24.082], [3.204, 7.973, 23.919], [7.038, 6.227, 22.363], [6.839, 2.112, 16.023], [2.572, 6.237, 22.1], [1.875, 9.719, 23.961], [4.089, 7.956, 22.095], [7.038, 2.724, 22.363], [1.391, 2.805, 20.376], [8.344, 6.217, 24.078], [4.977, 5.649, 18.171], [7.579, 3.05, 20.441], [9.859, 2.78, 19.315], [8.927, 0.499, 18.123], [9.562, 4.473, 23.723], [4.208, 7.123, 13.808], [3.819, 7.365, 18.386], [3.2, 0.971, 23.909], [0.123, 2.715, 23.019], [3.049, 7.854, 20.249], [7.038, 9.725, 22.366], [8.571, 4.67, 21.986], [10.061, 6.217, 19.321], [8.343, 9.719, 24.088], [0.122, 6.22, 23.022], [0.122, 9.719, 23.031], [6.147, 7.975, 22.99], [0.835, 4.468, 24.795], [4.161, 4.469, 22.086], [4.128, 0.948, 22.067], [1.884, 9.841, 19.695], [8.977, 4.506, 19.917], [4.574, 5.909, 15.495], [5.167, 4.246, 14.35], [9.56, 7.973, 23.731], [6.935, 6.422, 18.1], [3.202, 4.475, 23.907], [8.374, 7.846, 17.956], [3.424, 9.361, 18.265], [5.187, 9.641, 21.34], [7.94, 9.642, 20.467], [1.95, 2.85, 18.446], [3.335, 3.269, 14.578], [0.765, 0.889, 20.272], [0.835, 0.973, 24.805], [5.165, 10.132, 19.147], [5.696, 8.135, 18.762], [8.094, 4.798, 17.911], [2.192, 6.032, 18.502], [1.874, 2.72, 23.956], [0.834, 7.967, 24.803], [3.502, 7.383, 16.403], [8.347, 1.173, 19.861], [9.827, 4.013, 15.597], [0.501, 8.316, 20.226], [2.57, 2.564, 22.073], [8.14, 9.964, 16.064], [7.581, 4.022, 15.541], [0.496, 4.53, 20.814], [6.845, 7.084, 12.472], [10.03, 6.62, 12.448], [9.862, 1.383, 15.505], [0.192, 6.253, 16.681], [3.477, 2.039, 12.844], [0.234, 1.544, 17.611], [5.502, 0.108, 17.113], [6.043, 2.087, 12.249], [1.144, 10.141, 17.819], [3.16, 4.315, 20.283], [2.426, 3.641, 11.285], [2.865, 9.897, 15.86], [1.935, 9.36, 10.376], [8.036, 3.392, 13.353]]}, "structure_after_r2SCAN": {"cell_angstrom": [10.5, 10.5, 30.0], "elements": "O O Si O Si Si Si O O O O Si O O O O O O O Si O Si O Si O Si Si O O Si O Si O O O O O Si O O Si O Si Si O O Si O O O O Si Si O O O Si O Si O O O O O O O O Si O Si Si O O O O O Hf O O Hf Hf Hf O O Hf O O O O O Hf O O Hf Hf Hf Hf O O O O O Hf O Hf O O O Hf O O O O O O O Hf Hf Hf Hf Hf O Hf Hf O O O O O O Hf O O Hf O O O Hf O O Hf O O O Ba Eu O Ba O O Ba O Eu O Ba O O O Ba Ba O", "tags": "10101110010010010110101010010010010000111011101000000100111001110110001011212111111121122221121212111121122121122222111111212111111121111221111111111111111111111", "positions_angstrom": [[3.658, 1.428, 10.083], [4.858, 1.587, 7.664], [4.772, 6.562, 9.549], [4.294, 5.002, 6.742], [0.099, 2.848, 14.739], [2.605, 1.916, 11.372], [2.778, 6.463, 13.377], [9.667, 4.363, 6.147], [8.791, 8.791, 8.29], [1.415, 0.914, 11.148], [9.619, 6.216, 7.81], [8.195, 3.984, 6.768], [4.164, 1.47, 15.338], [8.882, 0.385, 5.196], [7.023, 5.058, 6.411], [8.706, 5.477, 10.476], [2.601, 3.229, 5.931], [1.547, 2.379, 15.292], [8.832, 0.923, 12.333], [2.325, 1.642, 6.032], [6.725, 5.776, 15.797], [7.65, 1.052, 6.041], [2.434, 5.066, 14.09], [9.894, 7.629, 8.546], [9.791, 8.116, 14.611], [5.708, 5.776, 6.999], [1.197, 8.036, 6.271], [9.23, 2.996, 10.782], [0.794, 8.129, 7.868], [0.125, 5.529, 6.716], [5.222, 7.36, 10.809], [8.999, 10.402, 8.296], [2.305, 1.253, 7.635], [2.513, 6.31, 11.787], [0.942, 1.291, 5.289], [7.701, 0.554, 7.593], [5.988, 5.991, 8.587], [3.509, 1.893, 8.541], [1.718, 7.756, 13.654], [10.472, 9.237, 12.173], [2.408, 5.054, 10.752], [0.524, 9.231, 5.418], [10.582, 7.971, 13.255], [5.446, 1.377, 16.364], [5.217, 2.41, 17.595], [8.339, 3.732, 8.364], [9.24, 2.521, 12.345], [3.242, 3.494, 8.551], [4.696, 9.592, 7.107], [5.389, 7.23, 6.338], [7.774, 2.646, 5.988], [4.857, 0.524, 6.406], [4.173, 8.086, 7.015], [6.672, 3.779, 10.541], [3.883, 7.493, 8.509], [3.593, 0.827, 5.423], [8.14, 3.956, 9.997], [3.649, 5.423, 9.811], [10.141, 6.093, 10.886], [1.544, 5.079, 7.376], [6.196, 0.616, 5.508], [9.301, 0.065, 9.912], [0.851, 5.216, 10.273], [10.256, 7.53, 10.097], [0.556, 6.672, 5.65], [7.889, 9.014, 11.758], [0.171, 2.724, 13.094], [10.387, 0.167, 5.775], [2.803, 8.039, 6.154], [2.924, 4.26, 7.146], [9.082, 10.022, 11.507], [10.269, 0.291, 7.386], [5.299, 2.357, 21.395], [8.737, 0.716, 21.75], [6.382, 4.122, 22.736], [6.73, 0.638, 19.098], [2.107, 5.868, 23.712], [5.301, 5.872, 21.304], [2.953, 9.361, 21.884], [3.834, 3.696, 18.128], [1.596, 6.02, 20.146], [9.205, 7.644, 19.704], [3.559, 4.133, 16.186], [8.814, 7.448, 21.75], [9.792, 0.619, 23.49], [7.749, 5.98, 19.937], [3.799, 0.324, 19.84], [6.38, 0.621, 22.743], [8.578, 2.369, 23.837], [3.436, 7.62, 23.674], [7.27, 5.874, 22.117], [6.782, 1.685, 15.5], [2.818, 5.874, 21.874], [2.107, 9.365, 23.716], [4.33, 7.612, 21.873], [7.27, 2.37, 22.118], [1.648, 2.474, 20.175], [8.576, 5.864, 23.833], [5.176, 5.333, 17.9], [7.812, 2.673, 20.206], [10.099, 2.443, 19.103], [9.225, 0.128, 17.903], [9.794, 4.12, 23.477], [4.317, 6.849, 13.749], [4.022, 7.018, 18.231], [3.432, 0.617, 23.663], [0.355, 2.362, 22.774], [3.25, 7.514, 20.067], [7.27, 9.371, 22.121], [8.794, 4.314, 21.751], [10.256, 5.889, 19.182], [8.575, 9.365, 23.843], [0.354, 5.867, 22.777], [0.354, 9.365, 22.786], [6.379, 7.621, 22.744], [1.067, 4.115, 24.55], [4.413, 4.116, 21.876], [4.366, 0.603, 21.849], [2.114, 9.51, 19.465], [9.208, 4.151, 19.709], [4.754, 5.571, 15.394], [5.058, 4.026, 14.049], [9.792, 7.62, 23.486], [7.137, 6.112, 17.917], [3.434, 4.121, 23.662], [8.588, 7.494, 17.761], [3.641, 8.984, 18.087], [5.434, 9.301, 21.086], [8.161, 9.307, 20.238], [2.214, 2.528, 18.255], [3.287, 3.065, 14.449], [1.028, 0.565, 20.032], [1.067, 0.62, 24.559], [5.375, 9.802, 18.916], [5.916, 7.8, 18.519], [8.278, 4.439, 17.782], [2.428, 5.66, 18.381], [2.106, 2.366, 23.71], [1.066, 7.614, 24.558], [3.618, 7.014, 16.273], [8.592, 0.82, 19.611], [10.082, 4.315, 15.219], [0.717, 8.009, 19.961], [2.817, 2.203, 21.853], [8.153, 9.819, 15.894], [7.9, 3.619, 15.589], [0.746, 4.188, 20.594], [6.913, 6.746, 12.418], [10.153, 6.574, 12.434], [9.561, 1.824, 15.486], [0.437, 6.302, 16.527], [3.418, 1.791, 12.769], [0.51, 1.289, 17.339], [5.507, -0.189, 16.837], [6.026, 2.13, 12.322], [1.401, 9.811, 17.573], [3.439, 3.916, 20.09], [2.497, 3.545, 11.259], [3.113, 9.496, 15.657], [2.121, 9.199, 10.4], [8.131, 3.303, 13.236]]}, "run_times": ["melt and quench of 2 cells with the learned potential PET-MAD, 64 runs (161 atoms): 1,944 to 5,264 s each on 4 vCPUs (AMD EPYC, Intel Xeon).", "r²SCAN relaxation in VASP, 128 runs (161 atoms): 1,142 to 6,429 s each on 16 vCPUs (AMD EPYC, Intel Xeon).", "HSE06 single point in VASP, 4 runs (161 atoms): 1,401 to 2,580 s each on 16 vCPUs (AMD EPYC)."]}